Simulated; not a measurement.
{"formula": "NaZn(CO3)(OH)", "space_group": "Pc", "property": "second-order optical susceptibility", "method": {"name": "r²SCAN perturbation theory to third order, for the electrons at low frequency with the ions held", "program": "The DFT code, with our own scripts for the figures over directions", "known_error": "In our tests on 17 crystals with gaps over 1.5 eV in r²SCAN, a main entry was typically 15% from the one measured with infrared light and at worst 3 times it, in NaNO₂, and small entries were far rougher."}, "notes": ["The response has local fields but no excitons, and keeps r²SCAN's own gap, which is about 4.3 eV on its k-mesh, though a mesh can miss the band edges.", "d is half of χ⁽²⁾, in Voigt's notation with x along a, y along b and z normal to both. Symmetry, and Kleinman's at low frequency, gives the entries that aren't listed, and all change sign in the inverted crystal.", "A powder's d is Kurtz and Perry's root mean square over orientations, which ignores phase matching. The largest d is a size, without its sign.", "Miller's ratio is the powder's d over the cube of the mean linear susceptibility.", "The groups that contain hydrogen are held in one orientation here. In a real crystal such groups often turn or are disordered, which can average their share of the effect away.", "r²SCAN can make the gap of an oxide of Zn far too narrow and the electrons' response too large, as in our tests it made ZnO's d₃₃ three times what Zu et al. (arXiv:2304.14532) measured.", "The remaining notes are on the crystal's structure and ground state.", "The gap in r²SCAN is typically 20 to 30% too narrow, by our tests."], "values": {"powder_d_pm_per_V": 1.26, "largest_d_with_pump_and_harmonic_polarised_alike_pm_per_V": 1.89, "light_polarised_for_that_d": "at θ = 59° from z and φ = 83° from x", "d_pm_per_V": {"d32": -1.81, "d33": 1.39, "d13": -0.55, "d11": -0.32, "d12": -0.06, "d31": 0.01}, "refractive_indices_for_light_polarised": {"at θ = 81° from z and φ = 0° from x": 1.546, "along b": 1.618, "along c": 1.651}, "miller_ratio_pm_per_V": 0.32}, "structure": {"cell": {"a": 3.36, "b": 5.452, "c": 9.245, "beta": 98.29}, "sites": [["Na", "2a", 0, 0.1647, 0], ["Zn", "2a", 0.4215, 0.3421, 0.3855], ["H", "2a", 0.8173, 0.0871, 0.2593], ["C", "2a", 0.4619, 0.2862, 0.6756], ["O", "2a", 0.3901, 0.4725, 0.5891], ["O", "2a", 0.4553, 0.313, 0.8143], ["O", "2a", 0.5397, 0.0774, 0.6235], ["O", "2a", 0.907, 0.1859, 0.3466]], "relaxed_in": "r²SCAN", "starting_structure": "a calculated one from the Open Quantum Materials Database"}, "ground_state": {"method": "r²SCAN", "program": "dft", "energy_above_hull_meV_per_atom": 0, "magnetic_order": "none"}, "run_times": {"this_property": ["r²SCAN DFPT Raman tensors and χ⁽²⁾ with their ground state (16 atoms, 30 k-points, 105-point k-mesh for the density and further k-points of its own for the field's response): 24 s on 16 vCPUs (AMD EPYC)."]}}